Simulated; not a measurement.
{"formula": "SrYNpO6", "space_group": "P-31c", "property": "orbital make-up of the electronic states", "method": {"name": "r²SCAN, with Löwdin's projections of the states", "program": "our DFT code", "known_error": "In our tests on 61 crystals, our DFT code and VASP agreed within 0.05 eV on a centre and 1 point on a share nine times in ten, but another choice of orbitals often changes a share by 10 to 60% of itself, and typically moves a centre by 0.1 eV, or by 0.3 for an early metal's d and 0.7 for a metal's p."}, "notes": ["Our DFT code projects the states on free atoms' orbitals, made orthogonal by Löwdin's method, and our own script averages over energy, so counts and shares are approximate.", "A shell's centre is the mean energy of the middle 80% of its filled states, over all its element's atoms, and its marks are the means around their 10% and 90% points. Its count includes its share of the bonds, so a formally empty shell has one too.", "What a shell has below the lowest energy that is counted, as in the 2s bands of N, O and F, is left out, so its count can be short.", "Energies are from the valence-band top, and states are counted down to −12 eV. A shell may have gaps between its marks, so its centre is a mean and needn't be a level. Weight in a distant band can pull a mark far out, and the centre too.", "In reality the 5f states of Np are much changed by spin–orbit coupling and by correlation, which are left out, so their figures are only a rough guide.", "The shares of the highest filled and the lowest empty state are means over any states that are degenerate with them. Those within 0.3 eV can differ, since a flatter band nearby can outweigh that state.", "The rest of the states lies in shells that aren't named, such as most elements' outer s, or in no orbital, as between the atoms. Most metals' empty p shells aren't projected on, so their neighbours' counts and shares take in part of that weight.", "The empty d shell of Sr is projected on for the shares, and not for the counts.", "The d shells of Sr, Y and Np are wide enough to take in part of the neighbours' states, so their weight in the filled states can be too high.", "The remaining notes are on the crystal's structure and ground state.", "Where empty 5f levels set the gap, that in r²SCAN can be far narrower than a hybrid functional's, and we haven't tested it against measurement.", "With spin–orbit coupling a gap in r²SCAN is usually too narrow, so it needn't be nearer the real one than the gap without."], "structure": {"cell": {"a": 5.809, "c": 9.96}, "sites": [["Sr", "2b", 0, 0, 0], ["Y", "2c", "1/3", "2/3", 0.25], ["Np", "2d", "2/3", "1/3", 0.25], ["O", "12i", 0.0309, 0.3825, 0.6425]], "relaxed_in": "r²SCAN", "starting_structure": "a calculated one from the Alexandria database"}, "values": {"filled_shells": {"Y 4d": {"electrons_per_atom": 1.1, "centre_eV": -2.15, "lower_mark_eV": -3.4, "upper_mark_eV": -0.5}, "Np 6d": {"electrons_per_atom": 1.7, "centre_eV": -3.06, "lower_mark_eV": -3.5, "upper_mark_eV": -2.2}, "Np 5f": {"electrons_per_atom": 3.5, "centre_eV": -1.8, "lower_mark_eV": -2.6, "upper_mark_eV": -0.4}, "O 2p": {"electrons_per_atom": 4.7, "centre_eV": -1.79, "lower_mark_eV": -3.2, "upper_mark_eV": -0.3}}, "shares_within_0.3_eV_of_the_valence_band_top_percent": {"O 2p": 81, "Np 5f": 9, "Sr 4d": 1, "Y 4d": 1, "the rest": 7}, "shares_within_0.3_eV_of_the_conduction_band_bottom_percent": {"Np 5f": 97, "O 2p": 3}, "shares_of_the_highest_filled_state_percent": {"O 2p": 81, "Np 5f": 9, "Sr 4d": 2, "the rest": 7}, "shares_of_the_lowest_empty_state_percent": {"Np 5f": 99, "O 2p": 1}}, "ground_state": {"method": "r²SCAN", "program": "our DFT code", "energy_above_hull_meV_per_atom": 96, "magnetic_order": "none"}, "run_times": {"this_property": ["Our DFT code, r²SCAN single point with density of states, 2 runs (18 atoms, 75 k-points, 726-point k-mesh for the density of states): 19 to 20 s each on 16 vCPUs (AMD EPYC).", "Of these, the runs added for the analysis of the shells (methods run: r²SCAN) used 5.3 vCPU-minutes.", "Of these, the runs added for the analysis of the band edges (methods run: r²SCAN) used 5.1 vCPU-minutes.", "A calculation may also rest on runs that weren't added for it."]}}